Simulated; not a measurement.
{"formula": "Sr2Ag2In", "space_group": "C2/m", "property": "electric field gradients and quadrupole couplings", "method": {"name": "r²SCAN", "program": "dft", "known_error": "In our tests on 74 crystals, 83 quadrupole couplings of various elements lay typically 10% from the measured ones, and within 25% four times in five, though small ones can be far off."}, "notes": ["The gradients are for atoms at rest. Vzz is the tensor's principal value of largest size. A coupling is the size of eQVzz/h, for the isotope's tabulated quadrupole moment Q (Stone, IAEA, INDC(NDS)-0833, 2021). A site's number counts its element's sites in the structure's order.", "Spin–orbit coupling is left out, which can move the gradients at and beside In. In our tests it moved some heavy elements' by next to nothing, and Bi's in Bi₂Se₃ by over half."], "caution": "Some of these results are doubtful; see the notes after them.", "structure": {"cell": {"a": 12.369, "b": 4.697, "c": 11.52, "beta": 117.93}, "sites": [["Sr", "4i", -0.0006, 0, 0.17], ["Sr", "4i", 0.1894, 0, 0.6147], ["Ag", "4i", 0.3681, 0, 0.9419], ["Ag", "4i", 0.4883, 0, 0.6158], ["In", "4i", 0.2752, 0, 0.1321]], "relaxed_in": "r²SCAN", "starting_structure": "a calculated one from the Alexandria database"}, "values": {"sites": {"Sr1": {"Vzz_1e21_V_per_m2": 3.09, "asymmetry": 0.77, "isotope": "87Sr", "quadrupole_coupling_size_MHz": 22.8, "highest_NQR_line_MHz": 3.61}, "Sr2": {"Vzz_1e21_V_per_m2": 2.23, "asymmetry": 0.83, "isotope": "87Sr", "quadrupole_coupling_size_MHz": 16.5, "highest_NQR_line_MHz": 2.59}, "Ag1": {"Vzz_1e21_V_per_m2": 6.64, "asymmetry": 0.01}, "Ag2": {"Vzz_1e21_V_per_m2": -7.75, "asymmetry": 0.87}, "In": {"Vzz_1e21_V_per_m2": 7.86, "asymmetry": 1.0, "isotope": "115In", "quadrupole_coupling_size_MHz": 147, "highest_NQR_line_MHz": 22.4}}}, "ground_state": {"method": "r²SCAN", "program": "dft", "energy_above_hull_meV_per_atom": 47, "magnetic_order": "none"}, "notes_on_the_results": {"notes": ["By Löwdin's projections, In's p orbital along the axis of Vzz holds 0.75 electrons, and the two across it 0.87 each on average. These counts move charge from anions to cations, so they compare only between sites with like neighbours, and to about 0.03 electron. In our tests an imbalance of under 0.2 electron followed the gradient poorly.", "At Sr1, Sr2, Ag1 and Ag2, a coarser mesh of k-points may change the gradient by up to a quarter, or by 0.04 × 10²¹ V/m² where it is small.", "Where the asymmetry is near 1, Vzz's sign and axis say little.", "The remaining notes are on the crystal's structure and ground state.", "Another structure of this formula, one built by analogy with a form of Li₂Sr₂In, in space group C2/c, lies 46 meV per atom below the crystal."]}, "run_times": {"this_property": ["r²SCAN single point with electric field gradients, 2 runs (10 atoms): 25 s (675 k-points) and 44 s (1,512 k-points) on 16 vCPUs (AMD EPYC).", "r²SCAN single point (10 atoms, 384 k-points): 29 s on 16 vCPUs (Intel Xeon).", "Together these used 26 vCPU-minutes."]}}